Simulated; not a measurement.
{"formula": "PbB4O7", "space_group": "Pmn2_1", "property": "refractive index and optical absorption", "method": {"name": "r²SCAN by independent particles, moved to HSE06's gap, without excitons, local fields, phonons or spin–orbit coupling", "program": "dft", "known_error": "In our tests on 54 crystals with direct gaps over 1.2 eV, it missed the refractive index measured below the gap by 3% on average, while Abbe numbers were about a quarter too high, and absorption near the edge was often only half the measured."}, "notes": ["If p, d or f levels of Pb form a band edge, spin–orbit coupling mixes them, which can shrink the spread between polarisations.", "The onsets share the error of HSE06's gap. In our tests on 56 compounds of Tl, Pb or Bi, HSE06 without spin–orbit coupling missed the measured gap by 0.5 eV on average, and was usually too wide.", "The remaining notes are on the crystal's structure and ground state.", "The gap in r²SCAN is typically 20 to 30% too narrow, by our tests.", "With spin–orbit coupling a gap in r²SCAN is usually too narrow, so it needn't be nearer the real one than the gap without."], "caution": "Some of these results are doubtful; see the notes after them.", "values": {"refractive_index_at_long_wavelengths": 1.89, "electronic_permittivity": 3.59, "refractive_index_at_589_nm": 1.92, "birefringence_at_long_wavelengths": 0.004, "birefringence_at_589_nm": 0.004, "abbe_number": 53, "onset_of_direct_absorption_at_1_per_μm_eV": 6.34, "onset_above_band_gap_eV": 0.71, "onset_of_direct_absorption_at_10_per_μm_eV": 6.8, "direct_absorption_at_589_nm_per_μm": 0, "efficiency_of_an_ideal_solar_cell_0.5_μm_thick_by_direct_absorption_percent": 0.0}, "measured": ["Measured: refractive index 1.915 (at 589 nm, lower of two listed indices)."], "structure": {"cell": {"a": 10.858, "b": 4.46, "c": 4.249}, "sites": [["Pb", "2a", 0, 0.1962, 0], ["B", "4b", 0.1221, 0.6741, 0.4926], ["B", "4b", 0.2485, 0.8233, 0.9653], ["O", "2a", 0, 0.7641, 0.3852], ["O", "4b", 0.1367, 0.7304, 0.8245], ["O", "4b", 0.1446, 0.3609, 0.419], ["O", "4b", 0.2194, 0.872, 0.3197]], "relaxed_in": "r²SCAN", "starting_structure": "a measured one from the Crystallography Open Database"}, "ground_state": {"method": "r²SCAN", "program": "dft", "energy_above_hull_meV_per_atom": 0, "magnetic_order": "none"}, "notes_on_the_results": {"notes": ["Every transition is moved up by 0.84 eV, which makes the least direct gap 6.32 eV, as in HSE06. The band gap in HSE06 is 5.63 eV, and without phonons nothing is absorbed between the two.", "The transition across r²SCAN's least direct gap, at Γ, is allowed: its Kane energy 2|p|²/m is 1.19 eV, as a mean over polarisations (3.6 along a, 0.00 along b and 0.00 along c).", "Some polarisation reaches 1 per μm at 6.32 eV, and at 6.74 eV all of them do, a spread of 0.42 eV. By axis, it is first reached at 6.32 eV along a, 6.69 eV along b and 6.74 eV along c.", "Up to 13 eV, the mean ε₂, smoothed, has peaks of 5.3 at 8.0 eV and 4.6 at 8.8 eV.", "Spin–orbit coupling, which is left out, narrows the least direct gap by 0.68 eV, and may move the onsets by as much."]}, "run_times": {"this_property": ["HSE06 single point with band energies (24 atoms, 36 k-points, bands at 5 k-points): 31 s on 16 vCPUs (AMD EPYC).", "r²SCAN single point with independent-particle optics, 2 runs (24 atoms, 80 k-points): 21 s (1 k-point for the optics, 38 empty bands) and 7.8 min (54 empty bands) on 4 vCPUs (AMD EPYC).", "Together these used 41 vCPU-minutes."]}}